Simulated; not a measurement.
{"formula": "Cs2NaLaF6", "space_group": "Fm-3m", "property": "refractive index and optical absorption", "method": {"name": "r²SCAN by independent particles, moved to HSE06's gap, without excitons, local fields, phonons or spin–orbit coupling", "program": "dft", "known_error": "In our tests on 54 crystals with direct gaps over 1.2 eV, it missed the refractive index measured below the gap by 3% on average, while Abbe numbers were about a quarter too high, and absorption near the edge was often only half the measured."}, "notes": ["r²SCAN misplaces the f levels of La, so the transitions from or to them are unreliable.", "The onsets rest on HSE06's gap, which is too narrow in such halides, and leave out excitons, which lower a real edge and so take back part of that error. In our tests on five, that gap lay from 1.5 eV under the measured edge of absorption to 0.3 above it.", "Coordinates of k are in the reciprocal axes of the conventional cell.", "The remaining notes are on the crystal's structure and ground state.", "The gap of a halide in r²SCAN is typically 25 to 35% too narrow, by our tests."], "caution": "Some of these results are doubtful; see the notes after them.", "structure": {"cell": {"a": 9.247}, "sites": [["Cs", "8c", 0.25, 0.25, 0.25], ["Na", "4a", 0, 0, 0], ["La", "4b", 0.5, 0.5, 0.5], ["F", "24e", 0.2492, 0, 0]], "relaxed_in": "r²SCAN", "starting_structure": "a calculated one from the Alexandria database"}, "values": {"refractive_index_at_long_wavelengths": 1.5, "electronic_permittivity": 2.26, "refractive_index_at_589_nm": 1.51, "abbe_number": 83, "onset_of_direct_absorption_at_1_per_μm_eV": 9.17, "onset_above_band_gap_eV": 0.39, "onset_of_direct_absorption_at_10_per_μm_eV": 9.39, "direct_absorption_at_589_nm_per_μm": 0, "efficiency_of_an_ideal_solar_cell_0.5_μm_thick_by_direct_absorption_percent": 0.0}, "ground_state": {"method": "r²SCAN", "program": "dft", "energy_above_hull_meV_per_atom": 21, "magnetic_order": "none"}, "notes_on_the_results": {"notes": ["Every transition is moved up by 1.31 eV, which makes the least direct gap 8.98 eV, as in HSE06. The band gap in HSE06 is 8.78 eV, and without phonons nothing is absorbed between the two.", "The transition across r²SCAN's least direct gap, at a point near k = (0.63, 0.63, 0), is forbidden or nearly so: its Kane energy 2|p|²/m is under 0.01 eV. The first transition at that point whose mean Kane energy is 1 eV or more lies 1.46 eV higher.", "Up to 16 eV, the mean ε₂, smoothed by 0.1 eV, has peaks of 3.8 at 10.6 eV and 4.9 at 14.6 eV.", "Spin–orbit coupling, which is left out, narrows the band gap by 0.06 eV, and may move the onsets by as much."]}, "run_times": {"this_property": ["HSE06 single point with band energies (10 atoms, 3×3×3 k-mesh, bands at 4 k-points): 10 s on 16 vCPUs (Intel Xeon).", "r²SCAN single point with independent-particle optics (10 atoms, 5×5×5 k-mesh, 100 bands, k·p interpolation between the k-points): 30 s on 4 vCPUs (AMD EPYC).", "r²SCAN single point with independent-particle optics (10 atoms, 5×5×5 k-mesh, 1 k-point for the optics, 43 empty bands): 5 s on 4 vCPUs (AMD EPYC).", "Together these used 5.0 vCPU-minutes."]}}